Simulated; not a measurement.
{"formula": "Ti9Te16", "space_group": "P2/m", "property": "band gap", "method": {"name": "HSE06, without phonons or spin–orbit coupling", "program": "dft", "known_error": "In our tests HSE06 left no gap in two magnets that are measured to have one of about 1 eV or more."}, "notes": ["The calculation keeps the crystal's symmetry, so it could miss a gap that needs orbitals or charges to order, or atoms to pair."], "caution": "Some of these results are doubtful; see the notes after them.", "structure": {"cell": {"a": 9.243, "b": 7.682, "c": 9.298, "beta": 91.2}, "sites": [["Ti", "1a", 0, 0, 0], ["Ti", "2j", 0.5, 0.2625, 0], ["Ti", "2k", 0, 0.2446, 0.5], ["Ti", "2m", 0.2412, 0, 0.241], ["Ti", "2n", 0.2577, 0.5, 0.2434], ["Te", "2m", 0.2147, 0, 0.5407], ["Te", "2m", 0.2933, 0, 0.9457], ["Te", "2n", 0.2117, 0.5, 0.5357], ["Te", "2n", 0.2848, 0.5, 0.9488], ["Te", "4o", 0.031, 0.257, 0.2045], ["Te", "4o", 0.459, 0.2476, 0.2939]], "relaxed_in": "r²SCAN+rVV10", "starting_structure": "a guess, made by putting other elements into another crystal's structure, and relaxing or resizing it with learned potentials"}, "values": {"band_gap_eV": 0.0, "sizes_of_the_largest_moments_within_atomic_spheres_μB": {"Ti": 1.01}}, "ground_state": {"method": "r²SCAN+rVV10", "program": "dft", "energy_above_hull_meV_per_atom": 6, "band_gap_eV": 0.0, "band_gap_with_spin_orbit_eV": 0.0, "magnetic_order": "ferromagnetic", "kind_of_order_is_decided_in_this_method": false}, "notes_on_the_results": {"notes": ["Neither spin has a gap at the Fermi level in HSE06.", "HSE06's state is the lower of two that were found with the d or f orbitals filled differently, by 4 meV per atom.", "HSE06's run for the gap ends with other moments than the ground state's: the net moment per formula unit goes from 1.43 to 4.45 μB and the moment on one Ti goes from 0.13 to 0.76 μB.", "The remaining notes are on the crystal's structure and ground state.", "The magnetic order is undecided, since the lowest states are too close to rank with confidence. DFT often gives a metal weak moments that the real one lacks, so this one's may not be real."]}, "run_times": {"this_property": ["HSE06 single point with band energies, 2 runs (25 atoms, 24 k-points, bands at 11 k-points, spin-polarised): 5.0 to 9.0 min each on 32 vCPUs (AMD EPYC).", "PBEsol+U single point, 6 runs (25 atoms, 4 k-points, spin-polarised): 27 to 65 s each on 4 vCPUs (AMD EPYC), summing to 4.1 min.", "PBEsol+U search for the lowest filling of the orbitals (25 atoms, 4 k-points, spin-polarised, light settings): 15 min on 16 vCPUs (AMD EPYC).", "Together these used 12 vCPU-hours."]}}